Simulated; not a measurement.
{"formula": "AgAsSe2", "space_group": "P3m1", "property": "refractive index and optical absorption", "method": {"name": "r²SCAN+rVV10 by independent particles, moved to HSE06's gap, without excitons, local fields, phonons or spin–orbit coupling", "program": "dft", "known_error": "In our test on PbTe, whose gap spin–orbit coupling nearly closes, this method falsely made it a solar cell of 28% efficiency."}, "notes": ["The onsets share the error of HSE06's gap. In our tests on 80 compounds of Cu or Ag, HSE06 missed the measured gap by 0.35 eV on average, and was usually too narrow.", "The remaining notes are on the crystal's structure and ground state.", "r²SCAN+rVV10 puts Cu's and Ag's filled d levels too high, so such a compound's gap is typically 0.6 to 1.1 eV too narrow, and can close."], "caution": "Some of these results are doubtful; see the notes after them.", "values": {"refractive_index_at_long_wavelengths": 3.8, "electronic_permittivity": 14.5, "refractive_index_at_589_nm": 3.33, "refractive_index_at_589_nm_by_polarisation": {"across c": 3.47, "along c": 3.04}, "birefringence_at_long_wavelengths": 0.842, "birefringence_at_589_nm": 0.434, "abbe_number": null, "onset_of_direct_absorption_at_1_per_μm_eV": 0.65, "onset_above_band_gap_eV": 0.02, "onset_of_direct_absorption_at_10_per_μm_eV": 1.1, "direct_absorption_at_589_nm_per_μm": 41, "efficiency_of_an_ideal_solar_cell_0.5_μm_thick_by_direct_absorption_percent": 19.9}, "structure": {"cell": {"a": 4.473, "c": 6.129}, "sites": [["Ag", "1a", 0, 0, 0], ["As", "1b", "1/3", "2/3", 0.4946], ["Se", "1a", 0, 0, 0.5717], ["Se", "1b", "1/3", "2/3", 0.1124]], "relaxed_in": "r²SCAN+rVV10", "starting_structure": "a calculated one from the Alexandria database"}, "ground_state": {"method": "r²SCAN+rVV10", "program": "dft", "energy_above_hull_meV_per_atom": 120, "magnetic_order": "none"}, "notes_on_the_results": {"notes": ["Spin–orbit coupling takes much of HSE06's gap, so this spectrum, which lacks it, may be far from the real one.", "Every transition is moved up by 0.19 eV, which makes the least direct gap 0.63 eV, as in HSE06. That is also its band gap.", "The transition across r²SCAN+rVV10's least direct gap, at H, is allowed: its Kane energy 2|p|²/m is 4.18 eV, as a mean over polarisations (6.3 across c and 0.00 along c).", "Some polarisation reaches 1 per μm at 0.64 eV, and at 1.35 eV all of them do, a spread of 0.71 eV. By axis, it is first reached at 0.64 eV across c and 1.35 eV along c.", "Up to 8 eV, the mean ε₂, smoothed by 0.1 eV, has peaks of 13 at 2.0 eV, 9.1 at 3.8 eV, 8.4 at 4.7 eV and 8.0 at 6.3 eV.", "Light of 589 nm lies above the direct gap, so the index there is the real part of a complex one, which we haven't tested and which can change fast with the wavelength. The mean index doesn't rise from 656 nm to 486, where it is 3.92 and 2.98, so it has no Abbe number.", "Sunlight (AM1.5G) offers 61.4 mA/cm² above the band gap of 0.63 eV, of which a film 500 nm thick on a mirror, with no reflection at its front, absorbs 60.9. With only the radiative loss of a perfect absorber with that gap, a film's efficiency would be 19.9%.", "Spin–orbit coupling, which is left out, narrows the least direct gap by 0.27 eV, and may move the onsets by as much. A solar cell's efficiency could be far from this one.", "The remaining notes are on the crystal's structure and ground state.", "The crystal lies 120 meV per atom above another structure of this formula, one built by analogy with a form of AgAsS₂, in space group R-3.", "Another structure of this formula, a measured one (COD 1509200) in space group R-3m, lies 77 meV per atom below the crystal."]}, "run_times": {"this_property": ["HSE06 single point with band energies (4 atoms, 144 k-points, bands at 3 k-points): 36 s on 16 vCPUs (Intel Xeon).", "HSE06 single point (4 atoms, 144 k-points): 14 s on 16 vCPUs (Intel Xeon).", "r²SCAN+rVV10 single point with independent-particle optics (4 atoms, 384 k-points, 53 bands, k·p interpolation between the k-points): 36 s on 4 vCPUs (Intel Xeon).", "r²SCAN+rVV10 single point with independent-particle optics (4 atoms, 384 k-points, 1 k-point for the optics, 6 empty bands): 32 s on 4 vCPUs (Intel Xeon).", "Together these used 18 vCPU-minutes."]}}